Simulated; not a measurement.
{"material": "amorphous Be₀.₈Hf₀.₂O₁.₂ on GaN", "family": "amorphous insulators on GaN and silicon carbide", "design": {"channel": "GaN", "host": "Be", "guest": "Hf", "share": 0.2, "nitrogen": 0}, "what": "one periodic stack of amorphous Be₀.₈Hf₀.₂O₁.₂ and GaN(0001), with two interfaces", "formula": "Be52Ga120Hf13H18N120O87", "method": "Quenched from the melt with the learned potential PET-MAD, and partly relaxed in r²SCAN with the channel's inner planes held. The barriers use this stack's line-up, HSE06 edges for the channel, and dielectric-dependent PBE0 edges for the vibrating glass. The channel is two mirrored halves, whose backs are capped with hydrogen and face each other across a gap.", "check_against_measurements": {"summary": "Barriers for holes were compared with 18 photoemission values from three groups, mostly of simple oxides on GaN. A change of insulator within one group's values was 0.63 eV off, against 1.03 eV for predicting no change, but among the metal oxides alone it was hardly better than predicting no change. Barriers for electrons failed the same check (1.6 eV off, no better than no change), and oxynitrides, the interface's own dipole and the other properties are unchecked.", "properties": {"barrier for holes": {"bar": "missed, with an error in a change of 0.63 eV, where 0.5 was allowed and predicting no change gives 1.03", "least_change_taken_as_resolved": "0.65 eV"}}, "failed": {"barrier for electrons": "an error in a change of 1.63 eV, against a bar of 0.50 and 1.60 for predicting no change"}}, "known_limit": "Against 12 measured cases on GaN and SiC, ten of this method's conduction edges were within about 0.8 eV, as often high as low. MgO's was about 3 eV too low, and that of an oxide of Al and Ti 1.5 eV too high. So a change in the barrier for electrons between insulators was no better than predicting none.", "caveats": ["By our own rule, a cell is partly crystallised if its cations' strongest Bragg peak is over half a perfect crystal's. Glassy ones have 0.15 to 0.4 of it, and some lie between.", "The hybrid's gaps of these glasses can miss those of real films by about 2 eV either way. Silica's is 9.9 eV against a measured 8.9 (Afanas'ev and Stesmans, 2000), and MgO's barriers on GaN are 2.3 eV for holes and 0.1 for electrons, against a measured 1.2 and 2.8 (Supardan and colleagues, 2019)."], "quench_ps": 13.8, "partly_crystallised": false, "strongest_bragg_peak_of_the_cations": 0.101, "barriers_ev": {"electrons": 2.708, "holes": 1.552}, "r2scan_gap_at_one_k_point_ev": 2.387, "largest_force_left_ev_angstrom": 0.102, "structure_from_learned_potential": {"lattice_angstrom": [[9.567, 5.524, 0.0], [-9.567, 5.524, 0.0], [0.0, 0.0, 45.049]], "sites_fractional": [["Ga", 0.9982, 0.4924, 0.6167], ["Ga", 0.1645, 0.8213, 0.6228], ["Ga", 0.0011, 0.9874, 0.6232], ["Ga", 0.167, 0.3282, 0.6196], ["Ga", 0.3336, 0.6649, 0.6209], ["Ga", 0.3309, 0.1635, 0.6212], ["Ga", 0.5004, 0.4966, 0.6225], ["Ga", 0.6603, 0.826, 0.6276], ["Ga", 0.4987, 0.0079, 0.6259], ["Ga", 0.6649, 0.3287, 0.619], ["Ga", 0.8361, 0.6555, 0.6256], ["Ga", 0.8372, 0.1632, 0.624], ["N", 0.1671, 0.6606, 0.6068], ["N", 0.329, 0.9948, 0.6091], ["N", 0.1626, 0.1587, 0.6079], ["N", 0.3357, 0.4978, 0.6077], ["N", 0.5015, 0.8385, 0.6106], ["N", 0.4972, 0.3309, 0.6071], ["N", 0.6696, 0.6637, 0.6115], ["N", 0.8308, 0.9896, 0.6116], ["N", 0.6693, 0.1612, 0.6088], ["N", 0.8314, 0.4953, 0.6062], ["N", 0.9979, 0.8202, 0.6087], ["N", 0.0005, 0.3243, 0.6064], ["Ga", 0.1674, 0.667, 0.564], ["Ga", 0.3332, 0.999, 0.5655], ["Ga", 0.1659, 0.1649, 0.5647], ["Ga", 0.3341, 0.5, 0.5646], ["Ga", 0.5016, 0.8355, 0.5664], ["Ga", 0.4994, 0.3335, 0.5643], ["Ga", 0.668, 0.6671, 0.5666], ["Ga", 0.8326, 0.9979, 0.5667], ["Ga", 0.667, 0.1649, 0.5653], ["Ga", 0.8325, 0.5006, 0.564], ["Ga", 0.9994, 0.8308, 0.5655], ["Ga", 0.9995, 0.331, 0.5638], ["N", 0.0, 0.5, 0.551], ["N", 0.1667, 0.8333, 0.551], ["N", 0.0, 0.0, 0.551], ["N", 0.1667, 0.3333, 0.551], ["N", 0.3333, 0.6667, 0.551], ["N", 0.3333, 0.1667, 0.551], ["N", 0.5, 0.5, 0.551], ["N", 0.6667, 0.8333, 0.551], ["N", 0.5, 0.0, 0.551], ["N", 0.6667, 0.3333, 0.551], ["N", 0.8333, 0.6667, 0.551], ["N", 0.8333, 0.1667, 0.551], ["Ga", 0.0, 0.5, 0.5075], ["Ga", 0.1667, 0.8333, 0.5075], ["Ga", 0.0, 0.0, 0.5075], ["Ga", 0.1667, 0.3333, 0.5075], ["Ga", 0.3333, 0.6667, 0.5075], ["Ga", 0.3333, 0.1667, 0.5075], ["Ga", 0.5, 0.5, 0.5075], ["Ga", 0.6667, 0.8333, 0.5075], ["Ga", 0.5, 0.0, 0.5075], ["Ga", 0.6667, 0.3333, 0.5075], ["Ga", 0.8333, 0.6667, 0.5075], ["Ga", 0.8333, 0.1667, 0.5075], ["N", 0.1667, 0.6667, 0.4933], ["N", 0.3333, 1.0, 0.4933], ["N", 0.1667, 0.1667, 0.4933], ["N", 0.3333, 0.5, 0.4933], ["N", 0.5, 0.8333, 0.4933], ["N", 0.5, 0.3333, 0.4933], ["N", 0.6667, 0.6667, 0.4933], ["N", 0.8333, 1.0, 0.4933], ["N", 0.6667, 0.1667, 0.4933], ["N", 0.8333, 0.5, 0.4933], ["N", 0.0, 0.8333, 0.4933], ["N", 1.0, 0.3333, 0.4933], ["Ga", 0.1667, 0.6667, 0.4499], ["Ga", 0.3333, 1.0, 0.4499], ["Ga", 0.1667, 0.1667, 0.4499], ["Ga", 0.3333, 0.5, 0.4499], ["Ga", 0.5, 0.8333, 0.4499], ["Ga", 0.5, 0.3333, 0.4499], ["Ga", 0.6667, 0.6667, 0.4499], ["Ga", 0.8333, 1.0, 0.4499], ["Ga", 0.6667, 0.1667, 0.4499], ["Ga", 0.8333, 0.5, 0.4499], ["Ga", 0.0, 0.8333, 0.4499], ["Ga", 1.0, 0.3333, 0.4499], ["N", 0.0, 0.5, 0.4357], ["N", 0.1667, 0.8333, 0.4357], ["N", 0.0, 0.0, 0.4357], ["N", 0.1667, 0.3333, 0.4357], ["N", 0.3333, 0.6667, 0.4357], ["N", 0.3333, 0.1667, 0.4357], ["N", 0.5, 0.5, 0.4357], ["N", 0.6667, 0.8333, 0.4357], ["N", 0.5, 0.0, 0.4357], ["N", 0.6667, 0.3333, 0.4357], ["N", 0.8333, 0.6667, 0.4357], ["N", 0.8333, 0.1667, 0.4357], ["Ga", 0.0, 0.5, 0.3922], ["Ga", 0.1667, 0.8333, 0.3922], ["Ga", 0.0, 0.0, 0.3922], ["Ga", 0.1667, 0.3333, 0.3922], ["Ga", 0.3333, 0.6667, 0.3922], ["Ga", 0.3333, 0.1667, 0.3922], ["Ga", 0.5, 0.5, 0.3922], ["Ga", 0.6667, 0.8333, 0.3922], ["Ga", 0.5, 0.0, 0.3922], ["Ga", 0.6667, 0.3333, 0.3922], ["Ga", 0.8333, 0.6667, 0.3922], ["Ga", 0.8333, 0.1667, 0.3922], ["N", 0.1667, 0.6667, 0.378], ["N", 0.3333, 1.0, 0.378], ["N", 0.1667, 0.1667, 0.378], ["N", 0.3333, 0.5, 0.378], ["N", 0.5, 0.8333, 0.378], ["N", 0.5, 0.3333, 0.378], ["N", 0.6667, 0.6667, 0.378], ["N", 0.8333, 1.0, 0.378], ["N", 0.6667, 0.1667, 0.378], ["N", 0.8333, 0.5, 0.378], ["N", 0.0, 0.8333, 0.378], ["N", 1.0, 0.3333, 0.378], ["H", 0.3333, 1.0, 0.3554], ["H", 0.1667, 0.1667, 0.3554], ["H", 0.3333, 0.5, 0.3554], ["H", 0.5, 0.8333, 0.3554], ["H", 0.6667, 0.6667, 0.3554], ["H", 0.6667, 0.1667, 0.3554], ["H", 0.8333, 0.5, 0.3554], ["H", 0.0, 0.8333, 0.3554], ["H", 1.0, 0.3333, 0.3554], ["Ga", 0.9989, 0.4934, 0.9997], ["Ga", 0.1645, 0.8345, 0.0008], ["Ga", 0.9992, 0.9962, 0.0008], ["Ga", 0.1703, 0.3342, 0.0022], ["Ga", 0.3348, 0.6638, 0.9972], ["Ga", 0.338, 0.1674, 0.999], ["Ga", 0.5073, 0.5031, 0.0002], ["Ga", 0.6663, 0.8368, 0.0005], ["Ga", 0.4953, 0.9984, 0.9998], ["Ga", 0.67, 0.3352, 0.0004], ["Ga", 0.8359, 0.6681, 0.0015], ["Ga", 0.8381, 0.1647, 0.0005], ["N", 0.1681, 0.6654, 0.0119], ["N", 0.3325, 0.0009, 0.0149], ["N", 0.169, 0.1644, 0.0135], ["N", 0.3384, 0.5028, 0.0141], ["N", 0.496, 0.8323, 0.0135], ["N", 0.5027, 0.3337, 0.0146], ["N", 0.6686, 0.6713, 0.0144], ["N", 0.8338, 0.9978, 0.0152], ["N", 0.6678, 0.164, 0.0126], ["N", 0.8358, 0.4987, 0.0147], ["N", 0.0011, 0.8328, 0.0158], ["N", 0.002, 0.3305, 0.0158], ["Ga", 0.1673, 0.6663, 0.0566], ["Ga", 0.3333, 0.0006, 0.0578], ["Ga", 0.1672, 0.166, 0.0573], ["Ga", 0.3346, 0.5013, 0.0575], ["Ga", 0.499, 0.8329, 0.0571], ["Ga", 0.5001, 0.3333, 0.0576], ["Ga", 0.6669, 0.6674, 0.0577], ["Ga", 0.8334, 0.9996, 0.058], ["Ga", 0.6669, 0.1662, 0.0571], ["Ga", 0.8339, 0.4997, 0.0577], ["Ga", 0.0002, 0.8333, 0.0583], ["Ga", 0.0, 0.333, 0.0582], ["N", 0.0, 0.5, 0.0719], ["N", 0.1667, 0.8333, 0.0719], ["N", 0.0, 0.0, 0.0719], ["N", 0.1667, 0.3333, 0.0719], ["N", 0.3333, 0.6667, 0.0719], ["N", 0.3333, 0.1667, 0.0719], ["N", 0.5, 0.5, 0.0719], ["N", 0.6667, 0.8333, 0.0719], ["N", 0.5, 0.0, 0.0719], ["N", 0.6667, 0.3333, 0.0719], ["N", 0.8333, 0.6667, 0.0719], ["N", 0.8333, 0.1667, 0.0719], ["Ga", 0.0, 0.5, 0.1153], ["Ga", 0.1667, 0.8333, 0.1153], ["Ga", 0.0, 0.0, 0.1153], ["Ga", 0.1667, 0.3333, 0.1153], ["Ga", 0.3333, 0.6667, 0.1153], ["Ga", 0.3333, 0.1667, 0.1153], ["Ga", 0.5, 0.5, 0.1153], ["Ga", 0.6667, 0.8333, 0.1153], ["Ga", 0.5, 0.0, 0.1153], ["Ga", 0.6667, 0.3333, 0.1153], ["Ga", 0.8333, 0.6667, 0.1153], ["Ga", 0.8333, 0.1667, 0.1153], ["N", 0.1667, 0.6667, 0.1295], ["N", 0.3333, 1.0, 0.1295], ["N", 0.1667, 0.1667, 0.1295], ["N", 0.3333, 0.5, 0.1295], ["N", 0.5, 0.8333, 0.1295], ["N", 0.5, 0.3333, 0.1295], ["N", 0.6667, 0.6667, 0.1295], ["N", 0.8333, 1.0, 0.1295], ["N", 0.6667, 0.1667, 0.1295], ["N", 0.8333, 0.5, 0.1295], ["N", 0.0, 0.8333, 0.1295], ["N", 1.0, 0.3333, 0.1295], ["Ga", 0.1667, 0.6667, 0.173], ["Ga", 0.3333, 1.0, 0.173], ["Ga", 0.1667, 0.1667, 0.173], ["Ga", 0.3333, 0.5, 0.173], ["Ga", 0.5, 0.8333, 0.173], ["Ga", 0.5, 0.3333, 0.173], ["Ga", 0.6667, 0.6667, 0.173], ["Ga", 0.8333, 1.0, 0.173], ["Ga", 0.6667, 0.1667, 0.173], ["Ga", 0.8333, 0.5, 0.173], ["Ga", 0.0, 0.8333, 0.173], ["Ga", 1.0, 0.3333, 0.173], ["N", 0.0, 0.5, 0.1872], ["N", 0.1667, 0.8333, 0.1872], ["N", 0.0, 0.0, 0.1872], ["N", 0.1667, 0.3333, 0.1872], ["N", 0.3333, 0.6667, 0.1872], ["N", 0.3333, 0.1667, 0.1872], ["N", 0.5, 0.5, 0.1872], ["N", 0.6667, 0.8333, 0.1872], ["N", 0.5, 0.0, 0.1872], ["N", 0.6667, 0.3333, 0.1872], ["N", 0.8333, 0.6667, 0.1872], ["N", 0.8333, 0.1667, 0.1872], ["Ga", 0.0, 0.5, 0.2306], ["Ga", 0.1667, 0.8333, 0.2306], ["Ga", 0.0, 0.0, 0.2306], ["Ga", 0.1667, 0.3333, 0.2306], ["Ga", 0.3333, 0.6667, 0.2306], ["Ga", 0.3333, 0.1667, 0.2306], ["Ga", 0.5, 0.5, 0.2306], ["Ga", 0.6667, 0.8333, 0.2306], ["Ga", 0.5, 0.0, 0.2306], ["Ga", 0.6667, 0.3333, 0.2306], ["Ga", 0.8333, 0.6667, 0.2306], ["Ga", 0.8333, 0.1667, 0.2306], ["N", 0.1667, 0.6667, 0.2448], ["N", 0.3333, 1.0, 0.2448], ["N", 0.1667, 0.1667, 0.2448], ["N", 0.3333, 0.5, 0.2448], ["N", 0.5, 0.8333, 0.2448], ["N", 0.5, 0.3333, 0.2448], ["N", 0.6667, 0.6667, 0.2448], ["N", 0.8333, 1.0, 0.2448], ["N", 0.6667, 0.1667, 0.2448], ["N", 0.8333, 0.5, 0.2448], ["N", 0.0, 0.8333, 0.2448], ["N", 1.0, 0.3333, 0.2448], ["H", 0.3333, 1.0, 0.2675], ["H", 0.1667, 0.1667, 0.2675], ["H", 0.3333, 0.5, 0.2675], ["H", 0.5, 0.8333, 0.2675], ["H", 0.6667, 0.6667, 0.2675], ["H", 0.6667, 0.1667, 0.2675], ["H", 0.8333, 0.5, 0.2675], ["H", 0.0, 0.8333, 0.2675], ["H", 1.0, 0.3333, 0.2675], ["Be", 0.4758, 0.3887, 0.7822], ["Be", 0.9412, 0.7138, 0.8571], ["Be", 0.9926, 0.0119, 0.6893], ["Be", 0.7684, 0.1133, 0.8409], ["O", 0.1652, 0.6237, 0.8116], ["Be", 0.5109, 0.2385, 0.6744], ["O", 0.2109, 0.9111, 0.7613], ["Be", 0.0804, 0.5968, 0.8855], ["Be", 0.4482, 0.7326, 0.8504], ["Be", 0.6213, 0.0714, 0.7516], ["Be", 0.2044, 0.5311, 0.8345], ["O", 0.0919, 0.2699, 0.8665], ["O", 0.6383, 0.0119, 0.7023], ["O", 0.8833, 0.1528, 0.9609], ["O", 0.5984, 0.7458, 0.848], ["O", 0.6874, 0.7364, 0.7547], ["O", 0.539, 0.2959, 0.7705], ["O", 0.3117, 0.1906, 0.7474], ["Be", 0.5913, 0.2033, 0.8479], ["Be", 0.4869, 0.3142, 0.8801], ["O", 0.0925, 0.9313, 0.9103], ["Be", 0.8159, 0.7856, 0.7772], ["Hf", 0.9761, 0.3612, 0.7945], ["Be", 0.9914, 0.509, 0.9311], ["O", 0.9918, 0.4397, 0.961], ["O", 0.155, 0.574, 0.7046], ["Be", 0.8097, 0.0981, 0.6936], ["Be", 0.8523, 0.9926, 0.9492], ["O", 0.8523, 0.789, 0.8543], ["Hf", 0.3435, 0.3539, 0.9372], ["Be", 0.2037, 0.2004, 0.7289], ["Be", 0.2713, 0.5811, 0.9263], ["Be", 0.4634, 0.3113, 0.7379], ["O", 0.7415, 0.519, 0.749], ["Be", 0.7101, 0.7051, 0.831], ["O", 0.907, 0.598, 0.8347], ["O", 0.6612, 0.3401, 0.6593], ["Be", 0.8159, 0.3019, 0.7236], ["O", 0.3379, 0.5784, 0.8527], ["Be", 0.1611, 0.0752, 0.8951], ["O", 0.4525, 0.9996, 0.959], ["Hf", 0.7205, 0.5402, 0.9314], ["O", 0.1881, 0.3332, 0.727], ["Be", 0.4184, 0.8642, 0.894], ["O", 0.9581, 0.21, 0.7718], ["Be", 0.7612, 0.4832, 0.8212], ["Be", 0.5279, 0.4138, 0.8329], ["Be", 0.3244, 0.3323, 0.6682], ["O", 0.2825, 0.7181, 0.7543], ["O", 0.0269, 0.8158, 0.715], ["O", 0.9211, 0.2483, 0.7162], ["O", 0.8777, 0.183, 0.664], ["O", 0.2203, 0.0985, 0.8632], ["O", 0.4732, 0.464, 0.7513], ["O", 0.4676, 0.021, 0.7602], ["Be", 0.8411, 0.1687, 0.9248], ["O", 0.4528, 0.6602, 0.7122], ["O", 0.8412, 0.664, 0.9618], ["Hf", 0.5849, 0.8034, 0.7888], ["Be", 0.6998, 0.3561, 0.7654], ["O", 0.0671, 0.5021, 0.8583], ["O", 0.4086, 0.6203, 0.7834], ["O", 0.4789, 0.1679, 0.8751], ["O", 0.3697, 0.0345, 0.8242], ["O", 0.8486, 0.6067, 0.6653], ["O", 0.1046, 0.4606, 0.7561], ["Be", 0.8805, 0.587, 0.7706], ["Be", 0.1266, 0.6014, 0.7402], ["O", 0.7755, 0.8399, 0.8051], ["Be", 0.061, 0.9097, 0.944], ["Hf", 0.7386, 0.8426, 0.8817], ["O", 0.6651, 0.3359, 0.9589], ["O", 0.3649, 0.6735, 0.9552], ["O", 0.1292, 0.087, 0.7067], ["O", 0.5188, 0.5002, 0.9594], ["Be", 0.4936, 0.9947, 0.693], ["O", 0.8816, 0.2659, 0.8335], ["O", 0.8493, 0.9777, 0.7011], ["O", 0.0776, 0.7333, 0.8743], ["O", 0.9713, 0.964, 0.96], ["Hf", 0.0492, 0.3765, 0.684], ["O", 0.3276, 0.6565, 0.6617], ["Be", 0.0115, 0.3402, 0.8539], ["O", 0.3469, 0.918, 0.7098], ["Hf", 0.5354, 0.185, 0.9335], ["O", 0.1832, 0.2041, 0.9124], ["O", 0.5313, 0.8397, 0.9115], ["O", 0.6409, 0.9358, 0.755], ["O", 0.4197, 0.8501, 0.8612], ["Be", 0.1602, 0.8492, 0.8972], ["O", 0.9285, 0.7517, 0.7753], ["O", 0.4622, 0.4874, 0.666], ["O", 0.706, 0.6817, 0.9066], ["O", 0.7189, 0.2358, 0.7493], ["Be", 0.5159, 0.7721, 0.9434], ["O", 0.6617, 0.8724, 0.9595], ["O", 0.0359, 0.958, 0.6618], ["O", 0.4822, 0.0676, 0.6648], ["O", 0.646, 0.555, 0.8162], ["Be", 0.6366, 0.5786, 0.7429], ["O", 0.8168, 0.0093, 0.8506], ["Be", 0.5638, 0.4787, 0.6911], ["O", 0.1805, 0.3484, 0.961], ["O", 0.5228, 0.3527, 0.9133], ["O", 0.1466, 0.3842, 0.8171], ["Be", 0.3732, 0.4948, 0.8748], ["O", 0.3642, 0.1911, 0.9575], ["O", 0.142, 0.5889, 0.9158], ["Be", 0.6556, 0.9761, 0.9248], ["Be", 0.4565, 0.6492, 0.6761], ["Be", 0.0504, 0.6058, 0.8352], ["Be", 0.0231, 0.3165, 0.9507], ["Hf", 0.8636, 0.6163, 0.7111], ["Be", 0.0575, 0.7959, 0.7542], ["Be", 0.4626, 0.9522, 0.8327], ["Hf", 0.6571, 0.8353, 0.7144], ["Hf", 0.3592, 0.092, 0.7808], ["Be", 0.3452, 0.0835, 0.8545], ["O", 0.8434, 0.4257, 0.7036], ["O", 0.1773, 0.7923, 0.6636], ["Be", 0.0877, 0.2576, 0.8996], ["Hf", 0.3227, 0.5381, 0.7443], ["O", 0.3376, 0.5001, 0.909], ["O", 0.441, 0.8379, 0.807], ["O", 0.8267, 0.4411, 0.7902], ["O", 0.0052, 0.6277, 0.7464], ["O", 0.5146, 0.3304, 0.7045], ["Be", 0.3301, 0.8825, 0.7456], ["O", 0.0437, 0.0624, 0.816], ["O", 0.6082, 0.7806, 0.6676], ["Be", 0.3, 0.709, 0.7909], ["O", 0.1843, 0.3329, 0.662], ["O", 0.351, 0.2073, 0.6618], ["Hf", 0.1894, 0.2284, 0.8328], ["O", 0.6326, 0.3515, 0.8381], ["Hf", 0.1898, 0.9474, 0.6919], ["O", 0.3768, 0.3033, 0.8083], ["O", 0.6187, 0.0855, 0.8376], ["O", 0.9866, 0.2898, 0.9162], ["O", 0.9698, 0.4574, 0.6564], ["Be", 0.2252, 0.6892, 0.679], ["Be", 0.0375, 0.2936, 0.744], ["Be", 0.8944, 0.9638, 0.8273], ["O", 0.164, 0.8664, 0.9602], ["Be", 0.8203, 0.4426, 0.6688], ["O", 0.6739, 0.6163, 0.7071], ["O", 0.6793, 0.1283, 0.9224], ["O", 0.4332, 0.3995, 0.8625], ["Be", 0.3038, 0.9062, 0.9444], ["O", 0.872, 0.5151, 0.9147], ["O", 0.3119, 0.896, 0.9103], ["O", 0.8089, 0.0012, 0.9151]]}, "structure_after_r2scan": {"lattice_angstrom": [[9.567, 5.524, 0.0], [-9.567, 5.524, 0.0], [0.0, 0.0, 45.049]], "sites_fractional": [["Ga", 0.9983, 0.4958, 0.6175], ["Ga", 0.1656, 0.8263, 0.6232], ["Ga", 0.0024, 0.9925, 0.6233], ["Ga", 0.168, 0.3318, 0.6199], ["Ga", 0.3334, 0.6678, 0.6205], ["Ga", 0.3338, 0.1667, 0.6222], ["Ga", 0.5012, 0.5015, 0.6228], ["Ga", 0.6611, 0.8304, 0.6271], ["Ga", 0.4981, 0.0061, 0.6251], ["Ga", 0.6647, 0.3297, 0.6203], ["Ga", 0.8363, 0.6596, 0.6255], ["Ga", 0.8383, 0.1671, 0.6243], ["N", 0.1664, 0.6642, 0.607], ["N", 0.3288, 0.998, 0.6088], ["N", 0.1657, 0.1633, 0.6082], ["N", 0.3363, 0.501, 0.6076], ["N", 0.5014, 0.8389, 0.6097], ["N", 0.4989, 0.3345, 0.6078], ["N", 0.6703, 0.6674, 0.6113], ["N", 0.8324, 0.9942, 0.6115], ["N", 0.6701, 0.1641, 0.6089], ["N", 0.8307, 0.4971, 0.6067], ["N", 0.9986, 0.8243, 0.6089], ["N", 0.0017, 0.3287, 0.6068], ["Ga", 0.1673, 0.6675, 0.5643], ["Ga", 0.3329, 0.9996, 0.5655], ["Ga", 0.1664, 0.1656, 0.565], ["Ga", 0.3342, 0.5003, 0.5646], ["Ga", 0.5016, 0.8356, 0.5661], ["Ga", 0.4996, 0.3338, 0.5648], ["Ga", 0.668, 0.6675, 0.5666], ["Ga", 0.8327, 0.9987, 0.5668], ["Ga", 0.6672, 0.1656, 0.5656], ["Ga", 0.8323, 0.5005, 0.5644], ["Ga", 0.9996, 0.8314, 0.5657], ["Ga", 0.9997, 0.3316, 0.5642], ["N", 0.0, 0.5, 0.551], ["N", 0.1667, 0.8333, 0.551], ["N", 0.0, 0.0, 0.551], ["N", 0.1667, 0.3333, 0.551], ["N", 0.3333, 0.6667, 0.551], ["N", 0.3333, 0.1667, 0.551], ["N", 0.5, 0.5, 0.551], ["N", 0.6667, 0.8333, 0.551], ["N", 0.5, 0.0, 0.551], ["N", 0.6667, 0.3333, 0.551], ["N", 0.8333, 0.6667, 0.551], ["N", 0.8333, 0.1667, 0.551], ["Ga", 0.0, 0.5, 0.5075], ["Ga", 0.1667, 0.8333, 0.5075], ["Ga", 0.0, 0.0, 0.5075], ["Ga", 0.1667, 0.3333, 0.5075], ["Ga", 0.3333, 0.6667, 0.5075], ["Ga", 0.3333, 0.1667, 0.5075], ["Ga", 0.5, 0.5, 0.5075], ["Ga", 0.6667, 0.8333, 0.5075], ["Ga", 0.5, 0.0, 0.5075], ["Ga", 0.6667, 0.3333, 0.5075], ["Ga", 0.8333, 0.6667, 0.5075], ["Ga", 0.8333, 0.1667, 0.5075], ["N", 0.1667, 0.6667, 0.4933], ["N", 0.3333, 1.0, 0.4933], ["N", 0.1667, 0.1667, 0.4933], ["N", 0.3333, 0.5, 0.4933], ["N", 0.5, 0.8333, 0.4933], ["N", 0.5, 0.3333, 0.4933], ["N", 0.6667, 0.6667, 0.4933], ["N", 0.8333, 1.0, 0.4933], ["N", 0.6667, 0.1667, 0.4933], ["N", 0.8333, 0.5, 0.4933], ["N", 0.0, 0.8333, 0.4933], ["N", 1.0, 0.3333, 0.4933], ["Ga", 0.1667, 0.6667, 0.4499], ["Ga", 0.3333, 1.0, 0.4499], ["Ga", 0.1667, 0.1667, 0.4499], ["Ga", 0.3333, 0.5, 0.4499], ["Ga", 0.5, 0.8333, 0.4499], ["Ga", 0.5, 0.3333, 0.4499], ["Ga", 0.6667, 0.6667, 0.4499], ["Ga", 0.8333, 1.0, 0.4499], ["Ga", 0.6667, 0.1667, 0.4499], ["Ga", 0.8333, 0.5, 0.4499], ["Ga", 0.0, 0.8333, 0.4499], ["Ga", 1.0, 0.3333, 0.4499], ["N", 0.0, 0.5, 0.4357], ["N", 0.1667, 0.8333, 0.4357], ["N", 0.0, 0.0, 0.4357], ["N", 0.1667, 0.3333, 0.4357], ["N", 0.3333, 0.6667, 0.4357], ["N", 0.3333, 0.1667, 0.4357], ["N", 0.5, 0.5, 0.4357], ["N", 0.6667, 0.8333, 0.4357], ["N", 0.5, 0.0, 0.4357], ["N", 0.6667, 0.3333, 0.4357], ["N", 0.8333, 0.6667, 0.4357], ["N", 0.8333, 0.1667, 0.4357], ["Ga", 0.0, 0.5, 0.3922], ["Ga", 0.1667, 0.8333, 0.3922], ["Ga", 0.0, 0.0, 0.3922], ["Ga", 0.1667, 0.3333, 0.3922], ["Ga", 0.3333, 0.6667, 0.3922], ["Ga", 0.3333, 0.1667, 0.3922], ["Ga", 0.5, 0.5, 0.3922], ["Ga", 0.6667, 0.8333, 0.3922], ["Ga", 0.5, 0.0, 0.3922], ["Ga", 0.6667, 0.3333, 0.3922], ["Ga", 0.8333, 0.6667, 0.3922], ["Ga", 0.8333, 0.1667, 0.3922], ["N", 0.1667, 0.6667, 0.378], ["N", 0.3333, 1.0, 0.378], ["N", 0.1667, 0.1667, 0.378], ["N", 0.3333, 0.5, 0.378], ["N", 0.5, 0.8333, 0.378], ["N", 0.5, 0.3333, 0.378], ["N", 0.6667, 0.6667, 0.378], ["N", 0.8333, 1.0, 0.378], ["N", 0.6667, 0.1667, 0.378], ["N", 0.8333, 0.5, 0.378], ["N", 0.0, 0.8333, 0.378], ["N", 1.0, 0.3333, 0.378], ["H", 0.3333, 1.0, 0.3554], ["H", 0.1667, 0.1667, 0.3554], ["H", 0.3333, 0.5, 0.3554], ["H", 0.5, 0.8333, 0.3554], ["H", 0.6667, 0.6667, 0.3554], ["H", 0.6667, 0.1667, 0.3554], ["H", 0.8333, 0.5, 0.3554], ["H", 0.0, 0.8333, 0.3554], ["H", 1.0, 0.3333, 0.3554], ["Ga", 0.9977, 0.4971, 0.9997], ["Ga", 0.1624, 0.8383, 0.0003], ["Ga", 0.9959, 0.9987, 0.0002], ["Ga", 0.1682, 0.337, 0.0024], ["Ga", 0.3351, 0.6681, 0.9974], ["Ga", 0.3363, 0.17, 0.9988], ["Ga", 0.5058, 0.5054, 0.001], ["Ga", 0.6658, 0.8372, 0.001], ["Ga", 0.4944, 0.002, 0.9993], ["Ga", 0.6684, 0.3379, 0.0001], ["Ga", 0.8343, 0.6705, 0.002], ["Ga", 0.8351, 0.1669, 0.0004], ["N", 0.1673, 0.6693, 0.0118], ["N", 0.3313, 0.0033, 0.0146], ["N", 0.1671, 0.1666, 0.0132], ["N", 0.3368, 0.5054, 0.0143], ["N", 0.4961, 0.8362, 0.0135], ["N", 0.5013, 0.3354, 0.0147], ["N", 0.6675, 0.6724, 0.0152], ["N", 0.8327, 0.0013, 0.0153], ["N", 0.666, 0.1671, 0.0126], ["N", 0.8344, 0.501, 0.0147], ["N", 0.9997, 0.8364, 0.0157], ["N", 0.9998, 0.3331, 0.0155], ["Ga", 0.1672, 0.6671, 0.0565], ["Ga", 0.3331, 0.0008, 0.0575], ["Ga", 0.167, 0.166, 0.0571], ["Ga", 0.3344, 0.5016, 0.0575], ["Ga", 0.499, 0.8336, 0.0571], ["Ga", 0.4999, 0.3332, 0.0576], ["Ga", 0.6667, 0.6675, 0.058], ["Ga", 0.8335, 0.0001, 0.058], ["Ga", 0.6665, 0.1665, 0.0569], ["Ga", 0.8335, 0.4998, 0.0577], ["Ga", 0.0002, 0.834, 0.0582], ["Ga", 0.9997, 0.3332, 0.0581], ["N", 0.0, 0.5, 0.0719], ["N", 0.1667, 0.8333, 0.0719], ["N", 0.0, 0.0, 0.0719], ["N", 0.1667, 0.3333, 0.0719], ["N", 0.3333, 0.6667, 0.0719], ["N", 0.3333, 0.1667, 0.0719], ["N", 0.5, 0.5, 0.0719], ["N", 0.6667, 0.8333, 0.0719], ["N", 0.5, 0.0, 0.0719], ["N", 0.6667, 0.3333, 0.0719], ["N", 0.8333, 0.6667, 0.0719], ["N", 0.8333, 0.1667, 0.0719], ["Ga", 0.0, 0.5, 0.1153], ["Ga", 0.1667, 0.8333, 0.1153], ["Ga", 0.0, 0.0, 0.1153], ["Ga", 0.1667, 0.3333, 0.1153], ["Ga", 0.3333, 0.6667, 0.1153], ["Ga", 0.3333, 0.1667, 0.1153], ["Ga", 0.5, 0.5, 0.1153], ["Ga", 0.6667, 0.8333, 0.1153], ["Ga", 0.5, 0.0, 0.1153], ["Ga", 0.6667, 0.3333, 0.1153], ["Ga", 0.8333, 0.6667, 0.1153], ["Ga", 0.8333, 0.1667, 0.1153], ["N", 0.1667, 0.6667, 0.1295], ["N", 0.3333, 1.0, 0.1295], ["N", 0.1667, 0.1667, 0.1295], ["N", 0.3333, 0.5, 0.1295], ["N", 0.5, 0.8333, 0.1295], ["N", 0.5, 0.3333, 0.1295], ["N", 0.6667, 0.6667, 0.1295], ["N", 0.8333, 1.0, 0.1295], ["N", 0.6667, 0.1667, 0.1295], ["N", 0.8333, 0.5, 0.1295], ["N", 0.0, 0.8333, 0.1295], ["N", 1.0, 0.3333, 0.1295], ["Ga", 0.1667, 0.6667, 0.173], ["Ga", 0.3333, 1.0, 0.173], ["Ga", 0.1667, 0.1667, 0.173], ["Ga", 0.3333, 0.5, 0.173], ["Ga", 0.5, 0.8333, 0.173], ["Ga", 0.5, 0.3333, 0.173], ["Ga", 0.6667, 0.6667, 0.173], ["Ga", 0.8333, 1.0, 0.173], ["Ga", 0.6667, 0.1667, 0.173], ["Ga", 0.8333, 0.5, 0.173], ["Ga", 0.0, 0.8333, 0.173], ["Ga", 1.0, 0.3333, 0.173], ["N", 0.0, 0.5, 0.1872], ["N", 0.1667, 0.8333, 0.1872], ["N", 0.0, 0.0, 0.1872], ["N", 0.1667, 0.3333, 0.1872], ["N", 0.3333, 0.6667, 0.1872], ["N", 0.3333, 0.1667, 0.1872], ["N", 0.5, 0.5, 0.1872], ["N", 0.6667, 0.8333, 0.1872], ["N", 0.5, 0.0, 0.1872], ["N", 0.6667, 0.3333, 0.1872], ["N", 0.8333, 0.6667, 0.1872], ["N", 0.8333, 0.1667, 0.1872], ["Ga", 0.0, 0.5, 0.2306], ["Ga", 0.1667, 0.8333, 0.2306], ["Ga", 0.0, 0.0, 0.2306], ["Ga", 0.1667, 0.3333, 0.2306], ["Ga", 0.3333, 0.6667, 0.2306], ["Ga", 0.3333, 0.1667, 0.2306], ["Ga", 0.5, 0.5, 0.2306], ["Ga", 0.6667, 0.8333, 0.2306], ["Ga", 0.5, 0.0, 0.2306], ["Ga", 0.6667, 0.3333, 0.2306], ["Ga", 0.8333, 0.6667, 0.2306], ["Ga", 0.8333, 0.1667, 0.2306], ["N", 0.1667, 0.6667, 0.2448], ["N", 0.3333, 1.0, 0.2448], ["N", 0.1667, 0.1667, 0.2448], ["N", 0.3333, 0.5, 0.2448], ["N", 0.5, 0.8333, 0.2448], ["N", 0.5, 0.3333, 0.2448], ["N", 0.6667, 0.6667, 0.2448], ["N", 0.8333, 1.0, 0.2448], ["N", 0.6667, 0.1667, 0.2448], ["N", 0.8333, 0.5, 0.2448], ["N", 0.0, 0.8333, 0.2448], ["N", 1.0, 0.3333, 0.2448], ["H", 0.3333, 1.0, 0.2675], ["H", 0.1667, 0.1667, 0.2675], ["H", 0.3333, 0.5, 0.2675], ["H", 0.5, 0.8333, 0.2675], ["H", 0.6667, 0.6667, 0.2675], ["H", 0.6667, 0.1667, 0.2675], ["H", 0.8333, 0.5, 0.2675], ["H", 0.0, 0.8333, 0.2675], ["H", 1.0, 0.3333, 0.2675], ["Be", 0.5039, 0.4372, 0.7864], ["Be", 0.9355, 0.709, 0.8571], ["Be", 0.9974, 0.0223, 0.69], ["Be", 0.7772, 0.1328, 0.8422], ["O", 0.1743, 0.6392, 0.8121], ["Be", 0.5166, 0.2727, 0.677], ["O", 0.2145, 0.9342, 0.7629], ["Be", 0.0915, 0.6135, 0.8857], ["Be", 0.4516, 0.7534, 0.8502], ["Be", 0.6211, 0.0879, 0.7527], ["Be", 0.2152, 0.5465, 0.8345], ["O", 0.1008, 0.2885, 0.8671], ["O", 0.6438, 0.0261, 0.7021], ["O", 0.8741, 0.1591, 0.9604], ["O", 0.6019, 0.7659, 0.8472], ["O", 0.6942, 0.7563, 0.755], ["O", 0.5465, 0.3234, 0.7715], ["O", 0.3149, 0.2148, 0.7483], ["Be", 0.5937, 0.2205, 0.8485], ["Be", 0.4837, 0.3287, 0.8814], ["O", 0.0803, 0.9372, 0.9095], ["Be", 0.822, 0.8042, 0.7773], ["Hf", 0.9905, 0.3805, 0.7954], ["Be", 0.9907, 0.5233, 0.9312], ["O", 0.9897, 0.4492, 0.9606], ["O", 0.1599, 0.587, 0.7052], ["Be", 0.8123, 0.1089, 0.6936], ["Be", 0.8309, 0.9863, 0.9492], ["O", 0.8359, 0.7692, 0.854], ["Hf", 0.3414, 0.3641, 0.9382], ["Be", 0.2066, 0.2186, 0.729], ["Be", 0.274, 0.5949, 0.9273], ["Be", 0.4664, 0.3393, 0.7406], ["O", 0.7477, 0.5398, 0.7492], ["Be", 0.7006, 0.7096, 0.8295], ["O", 0.9136, 0.5974, 0.8347], ["O", 0.6633, 0.3456, 0.6608], ["Be", 0.8171, 0.3164, 0.7233], ["O", 0.346, 0.5982, 0.8538], ["Be", 0.1577, 0.0843, 0.8953], ["O", 0.453, 0.0108, 0.9585], ["Hf", 0.7183, 0.5514, 0.9317], ["O", 0.1889, 0.3508, 0.7259], ["Be", 0.4103, 0.8772, 0.8943], ["O", 0.9613, 0.2271, 0.7721], ["Be", 0.7847, 0.4683, 0.8221], ["Be", 0.5259, 0.4255, 0.833], ["Be", 0.3276, 0.3421, 0.6692], ["O", 0.2852, 0.7394, 0.7543], ["O", 0.033, 0.8343, 0.7145], ["O", 0.9227, 0.2629, 0.7166], ["O", 0.8835, 0.1938, 0.6642], ["O", 0.2216, 0.1086, 0.8639], ["O", 0.4797, 0.4902, 0.7521], ["O", 0.4716, 0.0431, 0.7627], ["Be", 0.8399, 0.177, 0.925], ["O", 0.4564, 0.6789, 0.7117], ["O", 0.8383, 0.6706, 0.9624], ["Hf", 0.588, 0.8184, 0.7894], ["Be", 0.7024, 0.3722, 0.7646], ["O", 0.0798, 0.5189, 0.8592], ["O", 0.4061, 0.6408, 0.7829], ["O", 0.4833, 0.1872, 0.876], ["O", 0.381, 0.0575, 0.8251], ["O", 0.8476, 0.6157, 0.6653], ["O", 0.1082, 0.4782, 0.7565], ["Be", 0.8861, 0.6044, 0.7706], ["Be", 0.1313, 0.621, 0.7406], ["O", 0.7822, 0.8579, 0.8053], ["Be", 0.0522, 0.916, 0.9437], ["Hf", 0.7457, 0.8486, 0.8801], ["O", 0.6626, 0.3408, 0.9587], ["O", 0.3689, 0.6858, 0.9556], ["O", 0.1355, 0.104, 0.7068], ["O", 0.5167, 0.5063, 0.9604], ["Be", 0.4977, 0.0063, 0.6927], ["O", 0.8906, 0.2869, 0.835], ["O", 0.8538, 0.9896, 0.7013], ["O", 0.0801, 0.7439, 0.8734], ["O", 0.9613, 0.9684, 0.9596], ["Hf", 0.0548, 0.3855, 0.6847], ["O", 0.3255, 0.6631, 0.6613], ["Be", 0.016, 0.3572, 0.8566], ["O", 0.3564, 0.9478, 0.7117], ["Hf", 0.5329, 0.1949, 0.9324], ["O", 0.1842, 0.2132, 0.9128], ["O", 0.523, 0.8556, 0.9121], ["O", 0.6403, 0.9513, 0.7556], ["O", 0.4203, 0.8685, 0.8616], ["Be", 0.155, 0.8619, 0.8965], ["O", 0.9329, 0.7678, 0.7765], ["O", 0.4646, 0.4983, 0.6659], ["O", 0.7006, 0.6934, 0.9077], ["O", 0.716, 0.2507, 0.7481], ["Be", 0.5208, 0.7927, 0.944], ["O", 0.666, 0.8706, 0.9606], ["O", 0.0419, 0.9724, 0.6618], ["O", 0.477, 0.0552, 0.6627], ["O", 0.6082, 0.5627, 0.8118], ["Be", 0.6426, 0.5997, 0.7433], ["O", 0.8266, 0.0259, 0.8501], ["Be", 0.5653, 0.5039, 0.6923], ["O", 0.176, 0.3563, 0.9613], ["O", 0.5203, 0.3667, 0.9141], ["O", 0.1623, 0.4019, 0.8167], ["Be", 0.3752, 0.5101, 0.8757], ["O", 0.3612, 0.1978, 0.9573], ["O", 0.145, 0.6052, 0.9166], ["Be", 0.6528, 0.9983, 0.9156], ["Be", 0.4589, 0.6691, 0.676], ["Be", 0.0654, 0.6249, 0.8362], ["Be", 0.0193, 0.325, 0.9507], ["Hf", 0.869, 0.6357, 0.7112], ["Be", 0.064, 0.8157, 0.7558], ["Be", 0.4692, 0.9728, 0.8331], ["Hf", 0.6616, 0.8515, 0.715], ["Hf", 0.3654, 0.1209, 0.782], ["Be", 0.3493, 0.0982, 0.8555], ["O", 0.8461, 0.4439, 0.7045], ["O", 0.1797, 0.8029, 0.6644], ["Be", 0.0915, 0.27, 0.9002], ["Hf", 0.3249, 0.5574, 0.7437], ["O", 0.3347, 0.5095, 0.9098], ["O", 0.4488, 0.8569, 0.808], ["O", 0.8341, 0.4512, 0.7893], ["O", 0.0107, 0.6478, 0.7466], ["O", 0.5165, 0.3566, 0.7059], ["Be", 0.3343, 0.9074, 0.7476], ["O", 0.0515, 0.0842, 0.8148], ["O", 0.6099, 0.7937, 0.667], ["Be", 0.3084, 0.7258, 0.7909], ["O", 0.188, 0.341, 0.662], ["O", 0.3575, 0.2174, 0.663], ["Hf", 0.1978, 0.2456, 0.8333], ["O", 0.6405, 0.371, 0.8377], ["Hf", 0.1992, 0.9654, 0.6919], ["O", 0.3824, 0.3147, 0.8092], ["O", 0.6277, 0.1056, 0.8394], ["O", 0.9861, 0.298, 0.9161], ["O", 0.9741, 0.4688, 0.6575], ["Be", 0.2226, 0.6957, 0.6786], ["Be", 0.039, 0.3117, 0.7442], ["Be", 0.8996, 0.9933, 0.8239], ["O", 0.1605, 0.878, 0.9599], ["Be", 0.824, 0.4553, 0.6699], ["O", 0.6798, 0.6399, 0.7074], ["O", 0.6812, 0.1474, 0.9185], ["O", 0.4344, 0.4137, 0.8631], ["Be", 0.3014, 0.9227, 0.9442], ["O", 0.8711, 0.529, 0.9146], ["O", 0.3073, 0.9156, 0.9098], ["O", 0.8001, 0.0075, 0.9139]]}, "definitions": "The barrier for holes is the channel's valence edge less the insulator's, and that for electrons is the insulator's conduction edge less the channel's. By our own rule, the glass's valence edge passes over one filled level for every 20 anions, which in oxides usually puts it 0.2 to 0.7 eV under the highest, and with nitrogen can put it further. Its conduction edge passes over up to as many empty levels that are spread over fewer than ten atoms.", "run_times": ["r²SCAN and HSE06 on the channel's crystal (4 atoms): 11 s on 16 vCPUs (Intel Xeon).", "melt, quench and vibrations of the glass with PET-MAD, 6 runs (132 atoms): 2,787 to 2,950 s each on 4 vCPUs (AMD EPYC).", "r²SCAN relaxation of the glass in the DFT code, 6 runs (132 atoms): 144 to 952 s each on 16 vCPUs (AMD EPYC, Intel Xeon).", "levels of the glass in the DFT code, once with HSE06 and twice with dielectric-dependent PBE0, 6 runs (132 atoms): 293 to 838 s each on 16 vCPUs (AMD EPYC, Intel Xeon).", "melt and quench of the insulator on the channel with PET-MAD, 10 runs (320 atoms): 1,112 to 2,140 s each on 16 vCPUs (AMD EPYC, Intel Xeon).", "r²SCAN relaxation of the stack in the DFT code, 10 runs (410 atoms): 346 to 1,168 s each on 16 vCPUs (AMD EPYC, Intel Xeon)."]}